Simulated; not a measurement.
{"formula": "C6H14Cl2CuN6O4", "space_group": "P2_1/c", "property": "Bader charges", "method": {"name": "r²SCAN+rVV10, with Bader's analysis of the density", "program": "our DFT code", "known_error": "In our tests on over 100 crystals, our DFT code's and VASP's mean charges of an element differed by 0.01 e in the median, and by about 0.3 e at most, in perchlorates, where our DFT code's match a calculation with all the electrons."}, "notes": ["Sites are numbered by element in the order of the structure's list, and are given only where an element's atoms differ by 0.05 e or more.", "A Bader charge is not an oxidation state: in a salt it's usually smaller, and in an alloy it also counts how the atoms share the space.", "Our own script averages the atoms' charges, and gives any maximum of the density on a bond between two like atoms of a non-metal or metalloid to those atoms.", "The remaining notes are on the crystal's structure and ground state.", "r²SCAN binds monovalent Cu in oxides too weakly against divalent Cu and the metal, by about 0.1 eV for each Cu atom in our test against measurement. So it makes Cu₂O unstable against CuO and Cu, though the real one is stable. r²SCAN binds monovalent Cu in halides too weakly against divalent Cu and the metal, by 0.3 to 0.5 eV for each Cu atom in our tests against measurement. So it makes the real CuCl, CuBr and CuI unstable, and halides with less Cu too stable.", "Without a U, the gap in r²SCAN+rVV10 of a compound with moments on an open d shell can be several times too narrow.", "r²SCAN+rVV10 can choose the wrong magnetic order, or give one to a crystal that really has none."], "caution": "The crystal's structure or ground state is in some doubt; see the notes after the results.", "structure": {"cell": {"a": 6.88, "b": 12.824, "c": 7.125, "beta": 97.62}, "sites": [["Cu", "2a", 0, 0, 0], ["C", "4e", 0.2321, 0.0958, 0.2804], ["C", "4e", 0.3083, 0.188, 0.4008], ["C", "4e", 0.3779, 0.7419, 0.9276], ["O", "4e", 0.0861, 0.1193, 0.1559], ["O", "4e", 0.3066, 0.0083, 0.3016], ["N", "4e", 0.205, 0.7162, 0.8303], ["N", "4e", 0.4259, 0.6581, 0.4526], ["N", "4e", 0.4978, 0.167, 0.5055], ["H", "4e", 0.0957, 0.7299, 0.3162], ["H", "4e", 0.1698, 0.6396, 0.8162], ["H", "4e", 0.1981, 0.2074, 0.4935], ["H", "4e", 0.3152, 0.2544, 0.3063], ["H", "4e", 0.3363, 0.6013, 0.3909], ["H", "4e", 0.4506, 0.1343, 0.9647], ["H", "4e", 0.4622, 0.5914, 0.967], ["Cl", "4e", 0.1916, 0.0484, 0.7791]], "relaxed_in": "r²SCAN+rVV10", "starting_structure": "a measured one from the Crystallography Open Database"}, "values": {"mean_charges_e": {"Cu": 1.09, "C": 1.31, "O": -1.25, "N": -1.32, "H": 0.37, "Cl": -0.64}, "charges_of_unlike_sites_e": {"C1": 1.74, "C2": 0.37, "C3": 1.83, "O1": -1.23, "O2": -1.28, "H1": 0.5, "H2": 0.49, "H3": 0.08, "H4": 0.07, "H5": 0.49, "H6": 0.48, "H7": 0.51}, "mean_basin_volumes_Å3": {"Cu": 12.0, "C": 5.4, "O": 15.7, "N": 15.2, "H": 3.5, "Cl": 30.8}}, "ground_state": {"method": "r²SCAN+rVV10", "program": "our DFT code", "energy_above_hull_meV_per_atom": 100, "magnetic_order": "ferromagnetic", "kind_of_order_is_decided_in_this_method": false}, "notes_on_the_results": {"notes": ["The remaining notes are on the crystal's structure and ground state.", "The magnetic order is undecided, since the lowest states are too close to rank with confidence."]}, "run_times": {"this_property": ["Our DFT code, r²SCAN+rVV10 single point with Bader charges (66 atoms, 72 k-points, spin-polarised): 2.4 min on 16 vCPUs (Intel Xeon)."]}}